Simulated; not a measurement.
{"formula": "Ni9GaSi2", "space_group": "P4/mmm", "property": "electric field gradients and quadrupole couplings", "method": {"name": "r²SCAN", "program": "our DFT code", "known_error": "In our tests on 74 crystals, none a known magnet or with a U, 83 quadrupole couplings lay typically 10% from the measured ones, but small ones can be far off, and in four salts with nearly degenerate d orbitals Fe's Mössbauer splittings were mostly 1.6 to 3 times too large."}, "notes": ["The gradients are for atoms at rest. Vzz is the tensor's principal value of largest size. A coupling is the size of eQVzz/h, for the isotope's tabulated quadrupole moment Q (Stone, IAEA, INDC(NDS)-0833, 2021). A site's number counts its element's sites in the structure's order.", "The gradient at Ni1, Ni2, Ni3 and Ni4 is less sure than the known error says. In our repeats of gradients over 0.3 × 10²¹ V/m² that passed our other checks, our DFT code's and VASP's sizes differed by over a quarter at 17 of 48 sites of Ni and 12 of 44 of Ir, against 4% of all others.", "The gradients are those of the magnetic state, whose order, uneven filling of the orbitals or slight distortion can give a site a gradient or an asymmetry that the structure's symmetry forbids. Where it makes a site's atoms differ, the largest is given. An NQR line leaves out the hyperfine field of that order, which would split it."], "caution": "Some of these results are doubtful; see the notes after them.", "structure": {"cell": {"a": 3.49, "c": 10.467}, "sites": [["Ni", "1a", 0, 0, 0], ["Ni", "2e", 0, 0.5, 0.5], ["Ni", "2g", 0, 0, 0.3367], ["Ni", "4i", 0, 0.5, 0.1731], ["Ga", "1c", 0.5, 0.5, 0], ["Si", "2h", 0.5, 0.5, 0.3336]], "relaxed_in": "r²SCAN", "starting_structure": "a calculated one from the Alexandria database"}, "values": {"sites": {"Ni1": {"Vzz_1e21_V_per_m2": -2.2, "asymmetry": 0.0, "isotope": "61Ni", "quadrupole_coupling_size_MHz": 8.61, "highest_NQR_line_MHz": 4.31}, "Ni2": {"Vzz_1e21_V_per_m2": -4.32, "asymmetry": 0.04, "isotope": "61Ni", "quadrupole_coupling_size_MHz": 16.9, "highest_NQR_line_MHz": 8.46}, "Ni3": {"Vzz_1e21_V_per_m2": -4.42, "asymmetry": 0.0, "isotope": "61Ni", "quadrupole_coupling_size_MHz": 17.3, "highest_NQR_line_MHz": 8.65}, "Ni4": {"Vzz_1e21_V_per_m2": -3.47, "asymmetry": 0.02, "isotope": "61Ni", "quadrupole_coupling_size_MHz": 13.6, "highest_NQR_line_MHz": 6.8}, "Ga": {"Vzz_1e21_V_per_m2": 0.64, "asymmetry": 0.0, "Vzz_axis": "along c", "isotope": "69Ga", "quadrupole_coupling_size_MHz": 2.66, "highest_NQR_line_MHz": 1.33}, "Si": {"Vzz_1e21_V_per_m2": -0.16, "asymmetry": 0.0}}}, "ground_state": {"method": "r²SCAN", "program": "our DFT code", "energy_above_hull_meV_per_atom": 0, "magnetic_order": "ferromagnetic"}, "notes_on_the_results": {"notes": ["By Löwdin's projections, Ga's p orbital along the axis of Vzz holds 0.88 electrons, and the two across it 0.87 each on average. These counts move charge from anions to cations, so they compare only between sites with like neighbours, and to about 0.03 electron. In our tests an imbalance of under 0.2 electron followed the gradient poorly.", "At Ni1, Ni2, Ni3, Ni4 and Si, a coarser mesh of k-points may change the gradient by up to a quarter, or by 0.04 × 10²¹ V/m² where it is small.", "The remaining notes are on the crystal's structure and ground state.", "DFT often gives a metal weak moments that the real one lacks, so this one's may not be real."]}, "run_times": {"this_property": ["Our DFT code, r²SCAN single point with electric field gradients, 2 runs (12 atoms, spin-polarised): 35 s (726 k-points) and 63 s (1,452 k-points) on 16 vCPUs (AMD EPYC).", "Our DFT code, r²SCAN single point (12 atoms, 726 k-points, spin-polarised): 36 s on 16 vCPUs (AMD EPYC).", "Together these used 36 vCPU-minutes."]}}